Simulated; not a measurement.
{"formula": "Sn2SeS3", "space_group": "Pm", "property": "piezoelectric response", "method": {"name": "r²SCAN+rVV10, from the Berry phases and stresses of strained cells, the Born charges and the vibrations at Γ, at 0 K, with the response to a field in r²SCAN", "program": "dft", "known_error": "In our tests of r²SCAN on three crystals like wurtzite, d₃₃ was 2 to 20% from the measured one, and a soft crystal's coefficients, or those whose electrons' and atoms' parts largely cancel, can be much further off."}, "notes": ["The coefficients are the independent ones of one domain, in Voigt's notation, with x along a and y in the plane of a and b. e is for a held strain, and d for a free crystal. Both change sign in the inverted crystal.", "The values leave out spin–orbit coupling.", "The remaining notes are on the crystal's structure and ground state.", "The gap in r²SCAN+rVV10 is typically 20 to 30% too narrow, by our tests."], "caution": "Some of these results are doubtful; see the notes after them.", "values": {"largest_longitudinal_e_C_per_m2": 0.08, "largest_longitudinal_d_pC_per_N": 2.1, "largest_shear_d_pC_per_N": 3.9, "size_of_hydrostatic_d_pC_per_N": 1.3, "largest_longitudinal_g_mV_m_per_N": 28.6, "largest_thickness_coupling_k2_percent": 0.1, "largest_shear_thickness_coupling_k2_percent": 0.1, "largest_clamped_film_e31f_C_per_m2": 0.09, "largest_harvesting_figure_GPa": 0.06, "e_C_per_m2": {"e11": 0.04, "e12": 0.0, "e13": 0.0, "e15": 0.0, "e24": 0.07, "e26": 0.03, "e31": 0.0, "e32": 0.07, "e33": -0.07, "e35": 0.03}, "d_pC_per_N": {"d11": 1.5, "d12": -0.1, "d13": -0.1, "d15": 0.3, "d24": 1.5, "d26": 3.6, "d31": 0.0, "d32": 0.8, "d33": -0.8, "d35": 3.2}, "elastic_constants_GPa": {"C11": 27.4, "C12": 11.4, "C13": 11.6, "C22": 128, "C23": 34.4, "C33": 128, "C44": 46.9, "C55": 9.0, "C66": 9.0, "C15": 0.0, "C25": -0.8, "C35": 1.0, "C46": -0.9}}, "structure": {"cell": {"a": 6.049, "b": 3.703, "c": 6.408, "beta": 89.96}, "sites": [["Sn", "1a", 0, 0, 0], ["Sn", "1b", 0.003, 0.5, 0.4965], ["Se", "1a", 0.7362, 0, 0.664], ["S", "1a", 0.2435, 0, 0.3305], ["S", "1b", 0.2413, 0.5, 0.8322], ["S", "1b", 0.7616, 0.5, 0.1664]], "relaxed_in": "r²SCAN+rVV10", "starting_structure": "a calculated one from the Open Quantum Materials Database"}, "ground_state": {"method": "r²SCAN+rVV10", "program": "dft", "energy_above_hull_meV_per_atom": 6, "magnetic_order": "none"}, "notes_on_the_results": {"notes": ["The longitudinal e is largest in size along (x, y, z) = (−0.25, 0.00, 0.97), at −0.08 C/m². Of that, −0.01 comes from the electrons with the atoms held, and −0.07 from the atoms' shifts, to which the vibration at 201 cm⁻¹ (79% S and 21% Sn, by kinetic energy) gives −0.41.", "A plate's most nearly longitudinal thickness vibration has a coupling k² of up to 0.1%, with the plate's normal along (x, y, z) = (1.00, 0.00, 0.05). Along it, the static permittivity with the cell held is 6.2, and the stiffness against stretching is 27 GPa. A shear thickness vibration's k² is up to 0.1%, with the normal along (x, y, z) = (−0.85, 0.51, 0.12). Its motion is along (x, y, z) = (0.85, 0.22, 0.48), with an e of 0.04 C/m² in size and a stiffness at zero field of 18.8 GPa. The static permittivity along that normal is 9.3.", "In a film that its substrate holds in the plane, the transverse coefficient e₃₁,f, which is the charge on its faces for a stretch in the plane, is up to 0.09 C/m² in size, with the film's normal along (x, y, z) = (0.19, 0.85, 0.49). With that normal, e₃₁,f is −0.09 C/m² for a stretch along (x, y, z) = (0.02, −0.50, 0.86), against −0.01 for one across that. Of the −0.09, −0.01 comes from the electrons with the atoms held, and −0.08 from the atoms' shifts, to which the vibration at 201 cm⁻¹ (78% S and 22% Sn, by kinetic energy) gives −0.18. The harvesting figure e₃₁,f²/ε is up to 0.06 GPa, with the normal along (x, y, z) = (−0.40, 0.00, 0.92), where the film's relative permittivity is 15.9.", "In size, the largest longitudinal d is 2.1 pC/N, along (x, y, z) = (0.66, 0.66, 0.37). The largest voltage coefficient g of a plate with electrodes on its faces, which is d over the free crystal's permittivity, both along its normal, is 28.6 mV m/N, along (x, y, z) = (1.00, 0.00, 0.06). The largest shear coefficient of any cut is 3.9 pC/N in size, with the field along b, and the shear in a plane that contains the field. The hydrostatic coefficient, which is the polarisation that an equal pressure on all sides gives, is 1.3 pC/N in size.", "No total e here reaches 0.1 C/m², and two programs' values can differ by 0.02 C/m², so e and the figures that follow from it are rough."]}, "run_times": {"this_property": ["r²SCAN+rVV10 finite-difference Γ-point phonons with their ground state (6 atoms, 168 k-points): 97 s on 16 vCPUs (Intel Xeon).", "r²SCAN DFPT permittivity and Born charges with their ground state (6 atoms, 168 k-points, further k-points of its own for the field's response): 23 s on 16 vCPUs (Intel Xeon).", "r²SCAN+rVV10 single point with Berry-phase polarisation, 5 runs (6 atoms, 270 k-points): 13 to 14 s each on 4 vCPUs (AMD EPYC), summing to 67 s.", "r²SCAN+rVV10 single point with Berry-phase polarisation, 4 runs (6 atoms, 270 k-points): 8 to 19 s each on 16 vCPUs, summing to 57 s.", "Together these used 52 vCPU-minutes."]}}